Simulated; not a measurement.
{"formula": "SmTiO3", "space_group": "Pnma", "property": "relaxed structure and formation energy", "method": {"name": "r²SCAN+U (U = 1.4 eV on Ti)", "program": "our DFT code", "known_error": "On oxides and halides with a U in our tests, it missed measured formation enthalpies by 0.03 eV per atom and volumes by 1% on average. Its competing phases and elements may have used any of our builds. Put on one zero, their energies agreed within 0.13 meV per atom in nine of ten, but about one magnetic run in fifty ended in another state."}, "notes": ["A learned potential took the relaxation's first steps, and DFT finished it. No distortion of lower symmetry was looked for, except any that an order of spins or orbitals brings, so the crystal may be unstable against one.", "The hull is built from a list of measured and predicted phases of these elements, in the same method. Most of those were relaxed by a learned potential and then loosely by DFT, which in a few left the potential's cell as it was.", "The energies of the metals with a U, and of O₂, F₂ and Cl₂, each have a shift that is fitted to measured formation enthalpies.", "A label such as O1 counts that element's sites, in the structure's order.", "The formation energy is relative to rhombohedral Sm, Ti's fitted energy and O₂'s fitted energy.", "Sm is calculated as trivalent, with its 4f electrons held in the core, so their moment and levels are left out. Its PAW file is pslibrary's, regenerated with an added f projector that was set by agreement with VASP.", "Holding 4f in the core leaves false steps in formation energy from one lanthanide to the next. In our tests against measurement, and relative to La₂O₃, the sesquioxides in plain r²SCAN are bound too weakly by 0.4 eV for each Pr, 0.25 for Nd and 0.1 for Sm, and too strongly by up to 0.1 for Tb to Er and 0.2 for Tm. Gd's and Lu's, with 4f in the valence, are 0.15 and 0.2 too weak on that scale. The steps are smaller in alloys. The energy above the hull mostly cancels these steps. A frozen 4f shell overstates the lanthanides' contraction. In our r²SCAN tests against measured cells, insulators' volumes were typically 2% too large with Pr or Nd and 1 to 2% too small with Dy to Tm, against 0.5% too large with Y, La or Lu. Sm's empty 4f level may really lie below the conduction band, and narrow the gap.", "In our tests on six oxides and oxyhalides of Ti or V with one d electron, the gap in r²SCAN with a U was 0.1 to 0.7 eV too narrow in three, but about 0.8 too wide in the three whose measured gaps are only 0.1 to 0.2 eV.", "r²SCAN+U can choose the wrong magnetic order, or give one to a crystal that really has none.", "A U can give moments to a compound with one d electron that really has none, as it does the metal SrVO₃, and VO₂, whose ions really pair."], "caution": "Some of these results are doubtful; see the notes after them.", "structure": {"cell": {"a": 5.774, "b": 7.699, "c": 5.422}, "sites": [["Sm", "4c", 0.0712, 0.25, 0.4787], ["Ti", "4a", 0, 0, 0], ["O", "4c", 0.4668, 0.25, 0.6108], ["O", "8d", 0.1937, 0.5524, 0.6955]], "relaxed_in": "r²SCAN+U (U = 1.4 eV on Ti)", "before_relaxation": {"source": "a calculated one from the Materials Project", "space_group": "Pnma", "cell": {"a": 5.748, "b": 7.791, "c": 5.436}, "sites": [["Sm", "4c", 0.0662, 0.25, 0.4814], ["Ti", "4a", 0, 0, 0], ["O", "4c", 0.4652, 0.25, 0.6051], ["O", "8d", 0.2016, 0.5518, 0.6959]]}}, "values": {"formation_energy_eV_per_atom": -3.567, "energy_above_hull_meV_per_atom": 0, "band_gap_eV": 1.1, "gap_is_direct": false, "least_direct_gap_eV": 1.11, "density_g_per_cm3": 6.79, "volume_Å3_per_atom": 12.05, "magnetic_order_without_4f_moments": "ferromagnetic", "kind_of_order_is_decided_in_this_method": true, "net_moment_without_4f_moments_μB_per_formula_unit": 1.0, "dimensions_of_bonding": 3, "is_polar": false, "nearest_neighbours_Å": {"Ti–O": 2.03, "Sm–O": 2.31}, "neighbours": {"Sm": "8 O at 2.31 to 2.70 Å [1 more O at 3.25 Å]", "Ti": "6 O (4 at 2.03 and 2 at 2.10 Å) [TiO₆ octahedron]", "O1": "2 Ti at 2.03 Å (144° apart) and 2 Sm at 2.31 and 2.39 Å", "O2": "2 Ti at 2.03 and 2.10 Å (147° apart) and 3 Sm (1 at 2.35, 1 at 2.55 and 1 at 2.70 Å)"}, "shortest_distances_of_other_pairs_Å": {"Sm–Ti": 3.14, "Sm–Sm": 3.81, "Ti–Ti": 3.85}, "lowest_mixture_of_other_formulas": [{"formula": "Sm2TiO5", "space_group": "Pnma", "share_of_atoms": 0.8, "formation_energy_eV_per_atom": -3.728, "structure_is_from": "the Materials Project"}, {"formula": "Ti2O3", "space_group": "Immm", "share_of_atoms": 0.167, "formation_energy_eV_per_atom": -3.146, "structure_is_from": "OQMD"}, {"formula": "Ti", "share_of_atoms": 0.033}], "energy_above_that_mixture_meV_per_atom": -61}, "measured": ["The measured magnetic order of its Ti atoms is antiferromagnetic, in a G-type pattern, from magnetisation measurements, on a single crystal, at low temperature (Gössling et al., arXiv:cond-mat/0608531, 2006).", "The measured Néel temperature of its Ti atoms is 53 K, from magnetisation measurements, on a single crystal (Gössling et al., arXiv:cond-mat/0608531, 2006).", "A real order can be non-collinear, or repeat over a longer distance than any of the few arrangements that are calculated."], "notes_on_the_results": {"notes": ["Through its 8 O, Sm shares faces with 2 Ti, edges with 4 Sm and 4 Ti, and corners with 6 Sm and 2 Ti. Through its 6 O, Ti shares faces with 2 Sm, edges with 4 Sm, and corners with 2 Sm and 6 Ti (Ti–O–Ti 144 to 147°).", "Learned potentials relaxed some other structures of this formula and put them higher, and DFT didn't calculate them. The nearest is in space group Pm-3m, and is estimated to lie about 145 meV per atom higher.", "The relaxed crystal is itself among the listed phases, one from the Materials Project, and the Materials Project or the COD lists a sample in its space group.", "The lowest calculated mixture of competing phases rests on the fitted energy of Ti, with which that metal's compounds are usually off by 0.1 eV for each of its atoms, and seldom by over 0.3. Alloys and other metal-rich compounds of Ti are left out in r²SCAN+U, and one of them might lower the mixture.", "Occupations of the d shells' natural orbitals, out of 1 for each spin, with U = 1.4 eV on Ti: Ti, majority 0.93, 0.24, 0.22, 0.14, 0.11 and minority 0.22, 0.20, 0.11, 0.09, 0.08.", "The electrons with a U may settle in several states, and this is the lowest that a search found in this cell.", "The band gap is indirect, from a point near k = (0.23, 0.21, 0.03) to Γ. Both edges of the gap belong to the majority spin. The least direct gap within one spin lies at Γ. Here k is in the reciprocal axes of the conventional cell."]}, "run_times": {"relaxation_and_ground_state": ["The learned potential PET-OMat, first guess at the structure, which DFT may not use (20 atoms): 8 s on 4 vCPUs (AMD EPYC).", "Our DFT code, r²SCAN+U single point, 16 runs: from 11 s (20 atoms, 36 k-points, light settings) to 74 s (40 atoms, 18 k-points, spin-polarised, light settings) on 4 vCPUs (AMD EPYC), summing to 7.0 min.", "Our DFT code, r²SCAN+U single point, 14 runs (spin-polarised): from 8 s (20 atoms, 36 k-points, light settings) to 75 s (40 atoms, 80 k-points) on 16 vCPUs (AMD EPYC), summing to 6.1 min.", "Our DFT code, r²SCAN+U search for the lowest filling of the orbitals, 2 runs (20 atoms, 18 k-points, spin-polarised, light settings): 17 to 97 s each on 4 vCPUs (AMD EPYC).", "Our DFT code, r²SCAN+U relaxation (20 atoms, 90 k-points, spin-polarised, 7 steps): 24 s on 16 vCPUs (AMD EPYC).", "Our DFT code, r²SCAN+U single point with band energies, 2 runs (20 atoms, 160 k-points, spin-polarised): 18 s (bands at 14 k-points) and 21 s (bands at 72 k-points) on 16 vCPUs (AMD EPYC).", "Together these used 2.5 vCPU-hours."]}}